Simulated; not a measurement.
{"formula": "Ca4GaSnN2", "space_group": "Amm2", "property": "relaxed structure and formation energy", "method": {"name": "r²SCAN", "program": "dft", "known_error": "On compounds other than oxides and halides in our tests, it missed measured formation enthalpies by 0.06 eV per atom and volumes by 1.6% on average. Its competing phases and elements may have used any of our builds. Put on one zero, their energies agreed within 0.13 meV per atom in nine of ten, but about one magnetic run in fifty ended in another state."}, "notes": ["A learned potential took the relaxation's first steps, and DFT finished it. No distortion of lower symmetry was looked for, except any that an order of spins or orbitals brings, so the crystal may be unstable against one.", "The values with spin–orbit coupling rest on a further run, with no atom moved. All the others leave it out.", "The hull is built from a list of measured and predicted phases of these elements, in the same method. Most of those were relaxed by a learned potential and then loosely by DFT, which in a few left the potential's cell as it was.", "The states at the Fermi level are averaged over about 0.1 eV.", "A label such as Ca1 counts that element's sites, in the structure's order.", "Our list of phases has no other structure of this formula, so none was compared."], "structure": {"cell": {"a": 4.837, "b": 3.497, "c": 19.779}, "sites": [["Ca", "2a", 0, 0, 0], ["Ca", "2a", 0, 0, 0.1649], ["Ca", "2b", 0.5, 0, 0.3995], ["Ca", "2b", 0.5, 0, 0.564], ["Ga", "2a", 0, 0, 0.8257], ["Sn", "2b", 0.5, 0, 0.7472], ["N", "2a", 0, 0, 0.5848], ["N", "2b", 0.5, 0, 0.9798]], "relaxed_in": "r²SCAN", "before_relaxation": {"source": "a calculated one from the Open Quantum Materials Database", "space_group": "Amm2", "cell": {"a": 4.88, "b": 3.492, "c": 19.729}, "sites": [["Ca", "2a", 0, 0, 0], ["Ca", "2a", 0, 0, 0.1661], ["Ca", "2b", 0.5, 0, 0.3995], ["Ca", "2b", 0.5, 0, 0.5652], ["Ga", "2a", 0, 0, 0.8268], ["Sn", "2b", 0.5, 0, 0.7466], ["N", "2a", 0, 0, 0.5853], ["N", "2b", 0.5, 0, 0.9803]]}}, "values": {"formation_energy_eV_per_atom": -0.835, "energy_above_hull_meV_per_atom": 88, "cohesive_energy_eV_per_atom": 3.84, "band_gap_eV": 0.0, "states_at_fermi_level_per_eV_per_atom": 0.2, "unenhanced_sommerfeld_coefficient_mJ_per_K2_per_mol_of_atoms": 0.47, "density_g_per_cm3": 3.74, "volume_Å3_per_atom": 20.91, "magnetic_order": "none", "formation_energy_with_spin_orbit_eV_per_atom": -0.836, "band_gap_with_spin_orbit_eV": 0.0, "states_at_fermi_level_with_spin_orbit_per_eV_per_atom": 0.2, "dimensions_of_bonding": 3, "is_polar": true, "nearest_neighbours_Å": {"Ca–N": 2.36, "Ga–Sn": 2.87}, "neighbours": {"Ca1": "4 N (2 at 2.42 and 2 at 2.45 Å), 5 Ca (4 at 3.24 and 1 at 3.26 Å) and 1 Ga at 3.45 Å", "Ca2": "2 N at 2.36 Å (96° apart), 7 Ca (1 at 3.26, 2 at 3.50 and 4 at 3.59 Å), 4 Sn at 3.40 Å and 2 Ga at 3.63 Å", "Ca3": "2 N at 2.36 Å (96° apart), 7 Ca (1 at 3.25, 2 at 3.50 and 4 at 3.59 Å), 4 Ga at 3.32 Å and 2 Sn at 3.48 Å", "Ca4": "4 N (2 at 2.41 and 2 at 2.45 Å), 11 Ca at 3.24 to 3.59 Å and 1 Sn at 3.62 Å", "Ga": "2 Sn at 2.87 Å (115° apart), 7 Ca (4 at 3.32, 1 at 3.45 and 2 at 3.63 Å) and 2 Ga at 3.50 Å", "Sn": "2 Ga at 2.87 Å (115° apart), 7 Ca (4 at 3.40, 2 at 3.48 and 1 at 3.62 Å) and 2 Sn at 3.50 Å", "N1 and N2": "6 Ca at 2.36 to 2.45 Å [NCa₆ octahedron, angles 83 to 96°]"}, "lowest_mixture_of_other_formulas": [{"formula": "Ca7Sn3N2", "space_group": "Cmmm", "share_of_atoms": 0.5, "formation_energy_eV_per_atom": -0.953, "structure_is_from": "Alexandria"}, {"formula": "Ca5Ga2N4", "space_group": "Cmce", "share_of_atoms": 0.344, "formation_energy_eV_per_atom": -0.931, "structure_is_from": "the Materials Project"}, {"formula": "CaGaN", "space_group": "P4/nmm", "share_of_atoms": 0.125, "formation_energy_eV_per_atom": -0.861, "structure_is_from": "the Materials Project"}, {"formula": "CaGa2", "space_group": "P6_3/mmc", "share_of_atoms": 0.031, "formation_energy_eV_per_atom": -0.601, "structure_is_from": "the Materials Project"}], "energy_above_that_mixture_meV_per_atom": 88}, "notes_on_the_results": {"notes": ["Through their 4 N, Ca1 and Ca4 each share edges with 5 Ca, and corners with 10 Ca (Ca–N–Ca 92 to 179°). Through their 2 N, Ca2 and Ca3 each share an edge with 1 Ca, and corners with 8 Ca (Ca–N–Ca 96 to 179°). That count leaves out Ga and Sn.", "The formation energy is relative to fcc Ca, α-Ga, grey Sn and N₂ molecules.", "No moments survive from a start with parallel spins."]}, "run_times": {"relaxation_and_ground_state": ["The learned potential PET-MAD, first guess at the structure, which DFT may not use (8 atoms): 13 s on 4 vCPUs (AMD EPYC).", "r²SCAN single point, 4 runs (8 atoms): from 9 s (200 k-points, light settings) to 16 s (60 k-points, spin-polarised) on 4 vCPUs (AMD EPYC), summing to 55 s.", "r²SCAN relaxation (8 atoms, 336 k-points, 6 steps): 15 s on 16 vCPUs (AMD EPYC).", "r²SCAN single point with band energies (8 atoms, 336 k-points, bands at 239 k-points): 13 s on 16 vCPUs (AMD EPYC).", "r²SCAN single point with density of states (8 atoms, 120 k-points, 960-point k-mesh for the density of states): 26 s on 4 vCPUs (AMD EPYC).", "r²SCAN+SOC single point with density of states (8 atoms, 120 k-points, 960-point k-mesh for the density of states): 27 s on 16 vCPUs (AMD EPYC).", "Together these used 21 vCPU-minutes."]}}